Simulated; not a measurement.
{"formula": "CsBr", "space_group": "Pm-3m", "property": "the optical frequencies, with the atoms that move in each", "method": {"name": "lattice dynamics at Γ, starting from the crystal as relaxed in BLYP", "program": "our DFT code", "run_in": "BLYP", "as_run": ["Our DFT code calculated the vibrations at Γ by perturbation theory in BLYP, for the relaxed crystal."], "in_general": "The harmonic frequencies at the zone centre of the primitive cell are calculated in the ground state's own method and magnetic order, for a metal or an insulator. They leave out the longitudinal shift, anharmonicity and the rest of the zone, so they can't show that a crystal is stable. Against 15 or more crystals' measurements, r²SCAN's and HSE06's highest frequency was typically 2 or 3% off, more if soft. Our DFT code gives the force constants, or VASP the forces on displaced atoms, from which our own scripts take them. The scripts impose the crystal's symmetry and the acoustic sum rule, and find the modes."}, "notes": ["Our DFT code calculated the vibrations at Γ by perturbation theory in BLYP, for the relaxed crystal."], "values": {"lowest_optical_vibration_at_Γ_in_cm⁻¹": 44, "highest_vibration_at_Γ_without_the_longitudinal_shift_in_cm⁻¹": 44}, "structure": {"cell": {"a": 4.518}, "sites": [["Cs", "1a", 0, 0, 0], ["Br", "1b", 0.5, 0.5, 0.5]], "relaxed_in": "BLYP", "starting_structure": "a measured one from the Crystallography Open Database"}, "notes_on_the_results": {"notes": ["Optical vibrations at Γ in cm⁻¹: 44 (×3). Its kinetic energy is 62% Br and 38% Cs. In a polar crystal these are the transverse frequencies.", "Each element's frequency in cm⁻¹, if one of its atoms moved in every primitive cell, all in step, with the other atoms held, as a root mean square over sites and directions: Cs 27 and Br 35. The root mean square of all the frequencies at Γ, with the three acoustic ones as zero, is 31 cm⁻¹."]}, "run_times": {"this_calculation": ["Our DFT code, BLYP DFPT Γ-point phonons with their ground state (2 atoms, 5×5×5 k-mesh): 3 s on 4 vCPUs (Intel Xeon)."]}}